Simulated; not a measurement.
{"formula": "BiAm3O3", "space_group": "C2/m", "property": "plasma frequency and Fermi velocity", "method": {"name": "r²SCAN", "program": "The DFT code and BoltzTraP2 26.3.1", "known_error": "In our tests on 28 metals, its plasma frequencies missed the measured ones by 13% in the median and were mostly too high, most of all in the magnets Fe and FeSn, at 1.7 and 2.6 times the measured."}, "notes": ["BoltzTraP2 interpolated the bands from 1513 irreducible k-points. The sums over the Fermi surface are at 300 K, without spin–orbit coupling. The plasma frequency is Drude's, unscreened. All electrons are taken to have one mean free path λ, which isn't calculated. Correlations that make electrons heavier are left out.", "In reality an actinide's 5f bands are much changed by spin–orbit coupling and by correlation, which are left out, so these figures are only a rough guide wherever those bands reach the Fermi level.", "These are the figures of the magnetic order that is given, and can change much with that order.", "The remaining notes are on the crystal's structure and ground state.", "Nearly all the compounds of Am from which the hull is built are copies of like elements' compounds, so a missing competing phase is likelier than usual.", "A partly filled 5f shell has several states in r²SCAN, and a calculation can end in one that is up to 0.1 eV per atom above the lowest, with another gap and another ranking of the magnetic orders. In our tests, r²SCAN's volumes for metals with moments on americium ran from 4 to 15% too large. In our tests against measurement, r²SCAN bound trivalent americium too weakly, by about 0.8 eV for each Am atom, and tetravalent by 0.4. So it can make americium divalent where it really isn't.", "The ground state's moments on americium are the spins alone, without the orbital moments that spin–orbit coupling brings. In trivalent americium, the usual kind, the orbital moment cancels the spin, so americium may really have no moment.", "DFT can miss strong correlation in the 5f bands of americium, so the real states at the Fermi level may be quite different.", "Without a U, r²SCAN can turn an insulating oxide or halide with moments into a metal.", "r²SCAN can give a metal moments that are too large, or that the real one lacks, and can choose the wrong order."], "caution": "Some of these results are doubtful; see the notes after them.", "values": {"plasma_frequency_eV": 2.17, "rms_fermi_velocity_1e5_m_per_s": 2.48, "resistivity_times_mean_free_path_1e-16_ohm_m2": 45.3, "lowest_plasma_frequency_eV": 0.69, "highest_plasma_frequency_eV": 3.61, "resistivity_times_mean_free_path_along_best_axis_1e-16_ohm_m2": 22.0, "resistivity_times_mean_free_path_along_worst_axis_1e-16_ohm_m2": 112, "spin_polarisation_of_current_percent": -57}, "structure": {"cell": {"a": 13.91, "b": 3.895, "c": 12.279, "beta": 119.42}, "sites": [["Bi", "4i", 0.1159, 0, 0.1735], ["Am", "4i", 0.1538, 0, 0.7026], ["Am", "4i", 0.3784, 0, 0.0645], ["Am", "4i", 0.3716, 0, 0.5965], ["O", "4i", 0.1708, 0, 0.5213], ["O", "4i", 0.1937, 0, 0.9047], ["O", "4i", 0.4383, 0, 0.3016]], "relaxed_in": "r²SCAN", "starting_structure": "a guess, made by putting other elements into another crystal's structure, with its cell estimated from like compounds, by learned potentials and a fit to DFT's volumes"}, "ground_state": {"method": "r²SCAN", "program": "dft", "energy_above_hull_meV_per_atom": 0, "magnetic_order": "ferromagnetic"}, "notes_on_the_results": {"notes": ["The plasma frequency is 3.61 eV along b, 0.78 at 9° from the normal to the ab plane and 0.69 at 9° from a, with a root mean square of 2.17.", "The resistivity times λ is 22.0 × 10⁻¹⁶ Ω m² along b, 85.2 at 15° from [101] and 112 at 7° from [10−1], with a harmonic mean of 45.3.", "The mean plasma frequency is 1.00 eV for the majority spin and 1.92 eV for the minority spin, which add in squares. In these sums the two spins have 0.58 and 0.02 states per eV and atom, with root-mean-square velocities of 1.17 and 10.9 × 10⁵ m/s. With one relaxation time, the current's spin polarisation is 57%, in favour of the minority spin.", "Its free electrons move almost only along one direction. Such a metal often opens a gap by a Peierls distortion, which needs a larger cell or less symmetry than the relaxation allows.", "The remaining notes are on the crystal's structure and ground state.", "Spin–orbit coupling takes the ground state's density of states at the Fermi level from 0.62 to 0.76 per eV per atom."]}, "run_times": {"this_property": ["r²SCAN single point with band energies, 12 runs (14 atoms, 384 k-points, spin-polarised): from 1.8 min to 4.4 min (both of those: bands at 302 k-points) on 16 vCPUs, summing to 32 min.", "BoltzTraP2, band interpolation and Boltzmann transport, 4 runs (14 atoms, 16 bands): from 8 s (82 irreducible k-points) to 20 s (1,513 irreducible k-points) on 4 vCPUs (Intel Xeon), summing to 45 s.", "Together these used 8.6 vCPU-hours."]}}